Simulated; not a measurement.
{"formula": "SrZn6Al4", "space_group": "P-6m2", "property": "electric field gradients and quadrupole couplings", "method": {"name": "r²SCAN", "program": "dft", "known_error": "In our tests on 74 crystals, 83 quadrupole couplings of various elements lay typically 10% from the measured ones, and within 25% four times in five, though small ones can be far off."}, "caution": "Some of these results are doubtful; see the notes after them.", "structure": {"cell": {"a": 7.302, "c": 4.276}, "sites": [["Sr", "1a", 0, 0, 0], ["Zn", "3j", 0.537, 0.463, 0], ["Zn", "3k", 0.2058, 0.7942, 0.5], ["Al", "1c", "1/3", "2/3", 0], ["Al", "3k", 0.7938, 0.2062, 0.5]], "relaxed_in": "r²SCAN", "starting_structure": "a calculated one from the Alexandria database"}, "values": {"sites": null}, "ground_state": {"method": "r²SCAN", "program": "dft", "energy_above_hull_meV_per_atom": 121, "magnetic_order": "none"}, "notes_on_the_results": {"notes": ["The gradients are for atoms at rest. Vzz is the tensor's principal value of largest size, in 10²¹ V/m², and η its asymmetry. C_Q is the size of eQVzz/h, for ²⁷Al, which has spin 5/2 and Q = +146.6 mb (Stone, IAEA, INDC(NDS)-0833, 2021). A site's number counts its element's sites in the structure's order. None is given as a value, since a gradient at Al didn't settle.", "The gradient at Al1 didn't settle, since its Vzz of about −0.01 changes by 0.04 on a coarser mesh of k-points.", "At Al2, Vzz = +0.43 along c and η = 0.47, so ²⁷Al has C_Q = 1.52 MHz and its highest NQR line at 0.437 MHz. A coarser mesh of k-points changes it by 14%.", "By Löwdin's projections, Al2's p orbital along the axis of Vzz holds 1.03 electrons, and the two across it 0.93 each on average. These counts move charge from anions to cations, so they compare only between sites with like neighbours, and to about 0.03 electron. In our tests an imbalance of under 0.2 electron followed the gradient poorly.", "Vzz at other sites: Sr −2.00, Zn1 −0.17 (with η = 0.93, so of unsure sign), Zn2 −2.32. Vzz at Zn1 is unsure, since it changes much with the k-points.", "At another element's site that isn't called unsure, a coarser mesh of k-points may change the gradient by up to a quarter, or by 0.04 × 10²¹ V/m² where it is small."]}, "run_times": {"this_property": ["r²SCAN single point with electric field gradients (11 atoms, 1,215 k-points): 15 s on 16 vCPUs (Intel Xeon).", "r²SCAN single point with electric field gradients (11 atoms, 588 k-points): 15 s on 4 vCPUs (AMD EPYC).", "r²SCAN single point (11 atoms, 588 k-points): 19 s on 4 vCPUs (AMD EPYC).", "Together these used 6.3 vCPU-minutes."]}}